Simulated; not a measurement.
{"series": "Core levels after adsorption of Hf(OEt)4 on the metals, nitrides and oxides that meet in selective deposition", "what_changes": "the surface", "about": "These values are gathered from the members' own records, and the series may have further members that aren't given here. A pair of members is compared in the methods that have both. The methods disagree on it if two put it in opposite orders, each by more than any stated margin, and it's otherwise too close to tell if one is within that margin. Signs are counted likewise. A percentage is null where the mean size is within the margin. Agreement between methods doesn't show that they're right.", "quantities": [{"quantity": "Hf 4f7/2 binding energy from the Fermi level, in eV", "methods_and_checks": ["Plane-wave PAW DFT in VASP 6.6.1, as the difference of total energies with and without a core hole, corrected on a surface for the hole's periodic images. Each functional takes the same structure, which r²SCAN+rVV10 in our DFT code relaxed, mostly from a learned potential's proposal. Each element's binding energies are tied to one measured line, so the functionals' agreement on their size shows little, and it's their changes between members that test them. The runs have a frozen core, and on our test molecules r²SCAN's 2p shifts of Al, Si, P and S were on average 6 to 7% larger than all-electron PySCF's, by up to 0.6 eV, and some metals' were off by as large a share or more. A small shift whose initial- and final-state parts nearly cancel can be off by a larger one. A member with unlike atoms of an element gives the sort that its note names. Unless the quantity names an element, that atom can be of another element from one member to the next, as the one that binds comes first. Outside metals each face has its own zero, its vacuum level, so a change of binding energy between faces includes that of their potentials, and spectra wouldn't show it as it stands. Members can differ in their site and coverage, and their own records have the known errors."], "members": [{"member": "bare Ru(0001)", "note": "4f7/2 of Hf in Hf(OEt)4, bonded to 4 O, and to Ru of the surface; its sort is unchecked against measurements", "r²SCAN": 15.23, "RPBE": 15.13, "PBEsol": 15.01}, {"member": "bare Mo(110)", "note": "4f7/2 of Hf in Hf(OEt)4, bonded to 4 O, and to Mo of the surface; its sort is unchecked against measurements", "r²SCAN": 15.18, "RPBE": 15.1, "PBEsol": 15.0}], "agreement": {"margin": 0.1, "all methods": {"on_each_member's_sign": {"agree": 2, "disagree": 0}, "on_each_pair's_order": {"agree": 0, "disagree": 0, "too_close_to_tell": 1}}, "RPBE against r²SCAN": {"on_each_member's_sign": {"agree": 2, "disagree": 0}, "on_each_pair's_order": {"agree": 0, "disagree": 0, "too_close_to_tell": 1}, "mean_difference": -0.09, "mean_absolute_difference_as_percent_of_the_mean_size": 0.6, "mean_absolute_difference_in_changes_between_members_as_percent_of_their_mean_size": null}, "PBEsol against r²SCAN": {"on_each_member's_sign": {"agree": 2, "disagree": 0}, "on_each_pair's_order": {"agree": 0, "disagree": 0, "too_close_to_tell": 1}, "mean_difference": -0.2, "mean_absolute_difference_as_percent_of_the_mean_size": 1.3, "mean_absolute_difference_in_changes_between_members_as_percent_of_their_mean_size": null}}}, {"quantity": "shift from free Hf(OEt)4's Hf bonded to 4 O, in eV", "methods_and_checks": ["Plane-wave PAW DFT in VASP 6.6.1, as the difference of total energies with and without a core hole, corrected on a surface for the hole's periodic images. Each functional takes the same structure, which r²SCAN+rVV10 in our DFT code relaxed, mostly from a learned potential's proposal. Each element's binding energies are tied to one measured line, so the functionals' agreement on their size shows little, and it's their changes between members that test them. The runs have a frozen core, and on our test molecules r²SCAN's 2p shifts of Al, Si, P and S were on average 6 to 7% larger than all-electron PySCF's, by up to 0.6 eV, and some metals' were off by as large a share or more. A small shift whose initial- and final-state parts nearly cancel can be off by a larger one. A member with unlike atoms of an element gives the sort that its note names. Unless the quantity names an element, that atom can be of another element from one member to the next, as the one that binds comes first. Outside metals each face has its own zero, its vacuum level, so a change of binding energy between faces includes that of their potentials, and spectra wouldn't show it as it stands. Members can differ in their site and coverage, and their own records have the known errors."], "members": [{"member": "bare Ru(0001)", "note": "4f7/2 of Hf in Hf(OEt)4, bonded to 4 O, and to Ru of the surface; counted from free Hf(OEt)4's Hf bonded to 4 O; its sort is unchecked against measurements", "r²SCAN": -1.07, "RPBE": -1.07, "PBEsol": -0.84}, {"member": "bare Mo(110)", "note": "4f7/2 of Hf in Hf(OEt)4, bonded to 4 O, and to Mo of the surface; counted from free Hf(OEt)4's Hf bonded to 4 O; its sort is unchecked against measurements", "r²SCAN": -1.54, "RPBE": -1.52, "PBEsol": -1.29}, {"member": "β-Si₃N₄(0001) with 6.0 NH₂ and 6.0 NH per nm²", "note": "4f7/2 of Hf in Hf(OEt)4, bonded to 4 O, and to N of the surface; counted from free Hf(OEt)4's Hf bonded to 4 O; its sort is unchecked against measurements", "r²SCAN": -1.25, "HSE06": -1.29, "PBEsol": -1.27}, {"member": "hydroxylated α-Al₂O₃(0001), with 15.3 bridging OH per nm²", "note": "4f7/2 of Hf in Hf(OEt)4, bonded to 4 O, and to O of the surface; counted from free Hf(OEt)4's Hf bonded to 4 O; its sort is unchecked against measurements", "r²SCAN": -0.49, "HSE06": -0.5, "PBEsol": -0.5}, {"member": "amorphous SiO₂ with 4.1 OH per nm²", "note": "4f7/2 of Hf in Hf(OEt)4, bonded to 4 O, and to O of the surface; counted from free Hf(OEt)4's Hf bonded to 4 O; its sort is unchecked against measurements", "r²SCAN": 0.36, "HSE06": 0.37, "PBEsol": 0.34}, {"member": "α-cristobalite SiO₂(101) with 4.9 single silanols per nm²", "note": "4f7/2 of Hf in Hf(OEt)4, bonded to 4 O, and to 2 O of the surface; counted from free Hf(OEt)4's Hf bonded to 4 O; its sort is unchecked against measurements", "r²SCAN": 0.37, "HSE06": 0.38, "PBEsol": 0.33}, {"member": "amorphous SiO₂ with 4.1 Si–CH₃ per nm²", "note": "4f7/2 of Hf in Hf(OEt)4, bonded to 4 O, and to O of the surface; counted from free Hf(OEt)4's Hf bonded to 4 O; its sort is unchecked against measurements", "r²SCAN": -0.73, "HSE06": -0.73, "PBEsol": -0.75}], "agreement": {"margin": 0.1, "all methods": {"on_each_member's_sign": {"agree": 7, "disagree": 0}, "on_each_pair's_order": {"agree": 18, "disagree": 0, "too_close_to_tell": 3}}, "PBEsol against r²SCAN": {"on_each_member's_sign": {"agree": 7, "disagree": 0}, "on_each_pair's_order": {"agree": 18, "disagree": 0, "too_close_to_tell": 3}, "mean_difference": 0.0529, "mean_absolute_difference_as_percent_of_the_mean_size": 10.2, "mean_absolute_difference_in_changes_between_members_as_percent_of_their_mean_size": 14.5}, "HSE06 against r²SCAN": {"on_each_member's_sign": {"agree": 5, "disagree": 0}, "on_each_pair's_order": {"agree": 9, "disagree": 0, "too_close_to_tell": 1}, "mean_difference": -0.006, "mean_absolute_difference_as_percent_of_the_mean_size": 2.2, "mean_absolute_difference_in_changes_between_members_as_percent_of_their_mean_size": 2.8}, "RPBE against r²SCAN": {"on_each_member's_sign": {"agree": 2, "disagree": 0}, "on_each_pair's_order": {"agree": 1, "disagree": 0}, "mean_difference": 0.01, "mean_absolute_difference_as_percent_of_the_mean_size": 0.8, "mean_absolute_difference_in_changes_between_members_as_percent_of_their_mean_size": 4.3}}}, {"quantity": "O 1s binding energy from the Fermi level, in eV", "methods_and_checks": ["Plane-wave PAW DFT in VASP 6.6.1, as the difference of total energies with and without a core hole, corrected on a surface for the hole's periodic images. Each functional takes the same structure, which r²SCAN+rVV10 in our DFT code relaxed, mostly from a learned potential's proposal. Each element's binding energies are tied to one measured line, so the functionals' agreement on their size shows little, and it's their changes between members that test them. The runs have a frozen core, and on our test molecules r²SCAN's 2p shifts of Al, Si, P and S were on average 6 to 7% larger than all-electron PySCF's, by up to 0.6 eV, and some metals' were off by as large a share or more. A small shift whose initial- and final-state parts nearly cancel can be off by a larger one. A member with unlike atoms of an element gives the sort that its note names. Unless the quantity names an element, that atom can be of another element from one member to the next, as the one that binds comes first. Outside metals each face has its own zero, its vacuum level, so a change of binding energy between faces includes that of their potentials, and spectra wouldn't show it as it stands. Members can differ in their site and coverage, and their own records have the known errors."], "members": [{"member": "bare Ru(0001)", "note": "1s of O in Hf(OEt)4, bonded to C and Hf, and to Ru of the surface; its sort is unchecked against measurements", "r²SCAN": 530.98, "RPBE": 530.98, "PBEsol": 531.13}, {"member": "bare Mo(110)", "note": "1s of O in Hf(OEt)4, bonded to C and Hf, and to Mo of the surface; its sort is unchecked against measurements", "r²SCAN": 531.44, "RPBE": 531.44, "PBEsol": 531.59}], "agreement": {"margin": 0.1, "all methods": {"on_each_member's_sign": {"agree": 2, "disagree": 0}, "on_each_pair's_order": {"agree": 1, "disagree": 0}}, "RPBE against r²SCAN": {"on_each_member's_sign": {"agree": 2, "disagree": 0}, "on_each_pair's_order": {"agree": 1, "disagree": 0}, "mean_difference": 0.0, "mean_absolute_difference_as_percent_of_the_mean_size": 0.0, "mean_absolute_difference_in_changes_between_members_as_percent_of_their_mean_size": 0.0}, "PBEsol against r²SCAN": {"on_each_member's_sign": {"agree": 2, "disagree": 0}, "on_each_pair's_order": {"agree": 1, "disagree": 0}, "mean_difference": 0.15, "mean_absolute_difference_as_percent_of_the_mean_size": 0.0, "mean_absolute_difference_in_changes_between_members_as_percent_of_their_mean_size": 0.0}}}, {"quantity": "shift from free Hf(OEt)4's O bonded to C and Hf, in eV", "methods_and_checks": ["Plane-wave PAW DFT in VASP 6.6.1, as the difference of total energies with and without a core hole, corrected on a surface for the hole's periodic images. Each functional takes the same structure, which r²SCAN+rVV10 in our DFT code relaxed, mostly from a learned potential's proposal. Each element's binding energies are tied to one measured line, so the functionals' agreement on their size shows little, and it's their changes between members that test them. The runs have a frozen core, and on our test molecules r²SCAN's 2p shifts of Al, Si, P and S were on average 6 to 7% larger than all-electron PySCF's, by up to 0.6 eV, and some metals' were off by as large a share or more. A small shift whose initial- and final-state parts nearly cancel can be off by a larger one. A member with unlike atoms of an element gives the sort that its note names. Unless the quantity names an element, that atom can be of another element from one member to the next, as the one that binds comes first. Outside metals each face has its own zero, its vacuum level, so a change of binding energy between faces includes that of their potentials, and spectra wouldn't show it as it stands. Members can differ in their site and coverage, and their own records have the known errors."], "members": [{"member": "bare Ru(0001)", "note": "1s of O in Hf(OEt)4, bonded to C and Hf, and to Ru of the surface; counted from free Hf(OEt)4's O bonded to C and Hf (the mean of 4 such atoms, at 536.63 eV in r²SCAN, which lie from 536.56 to 536.74); its sort is unchecked against measurements", "r²SCAN": -0.6, "RPBE": -0.65, "PBEsol": -0.44}, {"member": "bare Mo(110)", "note": "1s of O in Hf(OEt)4, bonded to C and Hf, and to Mo of the surface; counted from free Hf(OEt)4's O bonded to C and Hf (the mean of 4 such atoms, at 536.63 eV in r²SCAN, which lie from 536.56 to 536.74); its sort is unchecked against measurements", "r²SCAN": -0.56, "RPBE": -0.61, "PBEsol": -0.41}, {"member": "β-Si₃N₄(0001) with 6.0 NH₂ and 6.0 NH per nm²", "note": "1s of O in Hf(OEt)4, bonded to C and Hf; counted from free Hf(OEt)4's O bonded to C and Hf (the mean of 4 such atoms, at 536.63 eV in r²SCAN, which lie from 536.56 to 536.74); its sort is unchecked against measurements", "r²SCAN": -1.45, "HSE06": -1.47, "PBEsol": -1.46}, {"member": "hydroxylated α-Al₂O₃(0001), with 15.3 bridging OH per nm²", "note": "1s of O in Hf(OEt)4, bonded to C and Hf; counted from free Hf(OEt)4's O bonded to C and Hf (the mean of 4 such atoms, at 536.63 eV in r²SCAN, which lie from 536.56 to 536.74); its sort is unchecked against measurements", "r²SCAN": -0.83, "HSE06": -0.86, "PBEsol": -0.81}, {"member": "amorphous SiO₂ with 4.1 OH per nm²", "note": "1s of O in Hf(OEt)4, bonded to C and Hf; counted from free Hf(OEt)4's O bonded to C and Hf (the mean of 4 such atoms, at 536.63 eV in r²SCAN, which lie from 536.56 to 536.74); its sort is unchecked against measurements", "r²SCAN": 0.12, "HSE06": 0.11, "PBEsol": 0.11}, {"member": "α-cristobalite SiO₂(101) with 4.9 single silanols per nm²", "note": "1s of O in Hf(OEt)4, bonded to C and Hf; counted from free Hf(OEt)4's O bonded to C and Hf (the mean of 4 such atoms, at 536.63 eV in r²SCAN, which lie from 536.56 to 536.74); its sort is unchecked against measurements", "r²SCAN": -0.19, "HSE06": -0.2, "PBEsol": -0.19}, {"member": "amorphous SiO₂ with 4.1 Si–CH₃ per nm²", "note": "1s of O in Hf(OEt)4, bonded to C and Hf; counted from free Hf(OEt)4's O bonded to C and Hf (the mean of 4 such atoms, at 536.63 eV in r²SCAN, which lie from 536.56 to 536.74); its sort is unchecked against measurements", "r²SCAN": -0.91, "HSE06": -0.92, "PBEsol": -0.91}], "agreement": {"margin": 0.1, "all methods": {"on_each_member's_sign": {"agree": 7, "disagree": 0}, "on_each_pair's_order": {"agree": 19, "disagree": 0, "too_close_to_tell": 2}}, "PBEsol against r²SCAN": {"on_each_member's_sign": {"agree": 7, "disagree": 0}, "on_each_pair's_order": {"agree": 19, "disagree": 0, "too_close_to_tell": 2}, "mean_difference": 0.0443, "mean_absolute_difference_as_percent_of_the_mean_size": 7.5, "mean_absolute_difference_in_changes_between_members_as_percent_of_their_mean_size": 13.2}, "HSE06 against r²SCAN": {"on_each_member's_sign": {"agree": 5, "disagree": 0}, "on_each_pair's_order": {"agree": 9, "disagree": 0, "too_close_to_tell": 1}, "mean_difference": -0.016, "mean_absolute_difference_as_percent_of_the_mean_size": 2.3, "mean_absolute_difference_in_changes_between_members_as_percent_of_their_mean_size": 1.3}, "RPBE against r²SCAN": {"on_each_member's_sign": {"agree": 2, "disagree": 0}, "on_each_pair's_order": {"agree": 0, "disagree": 0, "too_close_to_tell": 1}, "mean_difference": -0.05, "mean_absolute_difference_as_percent_of_the_mean_size": 8.6, "mean_absolute_difference_in_changes_between_members_as_percent_of_their_mean_size": null}}}, {"quantity": "C 1s binding energy from the Fermi level, in eV", "methods_and_checks": ["Plane-wave PAW DFT in VASP 6.6.1, as the difference of total energies with and without a core hole, corrected on a surface for the hole's periodic images. Each functional takes the same structure, which r²SCAN+rVV10 in our DFT code relaxed, mostly from a learned potential's proposal. Each element's binding energies are tied to one measured line, so the functionals' agreement on their size shows little, and it's their changes between members that test them. The runs have a frozen core, and on our test molecules r²SCAN's 2p shifts of Al, Si, P and S were on average 6 to 7% larger than all-electron PySCF's, by up to 0.6 eV, and some metals' were off by as large a share or more. A small shift whose initial- and final-state parts nearly cancel can be off by a larger one. A member with unlike atoms of an element gives the sort that its note names. Unless the quantity names an element, that atom can be of another element from one member to the next, as the one that binds comes first. Outside metals each face has its own zero, its vacuum level, so a change of binding energy between faces includes that of their potentials, and spectra wouldn't show it as it stands. Members can differ in their site and coverage, and their own records have the known errors."], "members": [{"member": "bare Ru(0001)", "note": "1s of C in Hf(OEt)4, bonded to 2 H, O and C; its sort is unchecked against measurements", "r²SCAN": 285.83, "RPBE": 285.79, "PBEsol": 285.74}, {"member": "bare Mo(110)", "note": "1s of C in Hf(OEt)4, bonded to 2 H, O and C; its sort is unchecked against measurements", "r²SCAN": 286.13, "RPBE": 286.09, "PBEsol": 286.05}], "agreement": {"margin": 0.1, "all methods": {"on_each_member's_sign": {"agree": 2, "disagree": 0}, "on_each_pair's_order": {"agree": 1, "disagree": 0}}, "RPBE against r²SCAN": {"on_each_member's_sign": {"agree": 2, "disagree": 0}, "on_each_pair's_order": {"agree": 1, "disagree": 0}, "mean_difference": -0.04, "mean_absolute_difference_as_percent_of_the_mean_size": 0.0, "mean_absolute_difference_in_changes_between_members_as_percent_of_their_mean_size": 0.0}, "PBEsol against r²SCAN": {"on_each_member's_sign": {"agree": 2, "disagree": 0}, "on_each_pair's_order": {"agree": 1, "disagree": 0}, "mean_difference": -0.085, "mean_absolute_difference_as_percent_of_the_mean_size": 0.0, "mean_absolute_difference_in_changes_between_members_as_percent_of_their_mean_size": 3.3}}}, {"quantity": "shift from free Hf(OEt)4's C bonded to 2 H, O and C, in eV", "methods_and_checks": ["Plane-wave PAW DFT in VASP 6.6.1, as the difference of total energies with and without a core hole, corrected on a surface for the hole's periodic images. Each functional takes the same structure, which r²SCAN+rVV10 in our DFT code relaxed, mostly from a learned potential's proposal. Each element's binding energies are tied to one measured line, so the functionals' agreement on their size shows little, and it's their changes between members that test them. The runs have a frozen core, and on our test molecules r²SCAN's 2p shifts of Al, Si, P and S were on average 6 to 7% larger than all-electron PySCF's, by up to 0.6 eV, and some metals' were off by as large a share or more. A small shift whose initial- and final-state parts nearly cancel can be off by a larger one. A member with unlike atoms of an element gives the sort that its note names. Unless the quantity names an element, that atom can be of another element from one member to the next, as the one that binds comes first. Outside metals each face has its own zero, its vacuum level, so a change of binding energy between faces includes that of their potentials, and spectra wouldn't show it as it stands. Members can differ in their site and coverage, and their own records have the known errors."], "members": [{"member": "bare Ru(0001)", "note": "1s of C in Hf(OEt)4, bonded to 2 H, O and C; counted from free Hf(OEt)4's C bonded to 2 H, O and C; its sort is unchecked against measurements", "r²SCAN": -0.97, "RPBE": -1.08, "PBEsol": -0.93}, {"member": "bare Mo(110)", "note": "1s of C in Hf(OEt)4, bonded to 2 H, O and C; counted from free Hf(OEt)4's C bonded to 2 H, O and C; its sort is unchecked against measurements", "r²SCAN": -1.09, "RPBE": -1.21, "PBEsol": -1.06}, {"member": "β-Si₃N₄(0001) with 6.0 NH₂ and 6.0 NH per nm²", "note": "1s of C in Hf(OEt)4, bonded to 2 H, O and C; counted from free Hf(OEt)4's C bonded to 2 H, O and C; its sort is unchecked against measurements", "r²SCAN": -1.45, "HSE06": -1.48, "PBEsol": -1.48}, {"member": "hydroxylated α-Al₂O₃(0001), with 15.3 bridging OH per nm²", "note": "1s of C in Hf(OEt)4, bonded to 2 H, O and C; counted from free Hf(OEt)4's C bonded to 2 H, O and C; its sort is unchecked against measurements", "r²SCAN": -0.91, "HSE06": -0.93, "PBEsol": -0.93}, {"member": "amorphous SiO₂ with 4.1 OH per nm²", "note": "1s of C in Hf(OEt)4, bonded to 2 H, O and C; counted from free Hf(OEt)4's C bonded to 2 H, O and C; its sort is unchecked against measurements", "r²SCAN": 0.0, "HSE06": -0.01, "PBEsol": 0.0}, {"member": "α-cristobalite SiO₂(101) with 4.9 single silanols per nm²", "note": "1s of C in Hf(OEt)4, bonded to 2 H, O and C; counted from free Hf(OEt)4's C bonded to 2 H, O and C; its sort is unchecked against measurements", "r²SCAN": -0.29, "HSE06": -0.31, "PBEsol": -0.3}, {"member": "amorphous SiO₂ with 4.1 Si–CH₃ per nm²", "note": "1s of C in Hf(OEt)4, bonded to 2 H, O and C; counted from free Hf(OEt)4's C bonded to 2 H, O and C; its sort is unchecked against measurements", "r²SCAN": -0.93, "HSE06": -0.94, "PBEsol": -0.96}], "agreement": {"margin": 0.1, "all methods": {"on_each_member's_sign": {"agree": 6, "disagree": 0, "too_close_to_tell": 1}, "on_each_pair's_order": {"agree": 17, "disagree": 0, "too_close_to_tell": 4}}, "PBEsol against r²SCAN": {"on_each_member's_sign": {"agree": 6, "disagree": 0, "too_close_to_tell": 1}, "on_each_pair's_order": {"agree": 17, "disagree": 0, "too_close_to_tell": 4}, "mean_difference": -0.00286, "mean_absolute_difference_as_percent_of_the_mean_size": 2.8, "mean_absolute_difference_in_changes_between_members_as_percent_of_their_mean_size": 5.8}, "HSE06 against r²SCAN": {"on_each_member's_sign": {"agree": 4, "disagree": 0, "too_close_to_tell": 1}, "on_each_pair's_order": {"agree": 9, "disagree": 0, "too_close_to_tell": 1}, "mean_difference": -0.018, "mean_absolute_difference_as_percent_of_the_mean_size": 2.5, "mean_absolute_difference_in_changes_between_members_as_percent_of_their_mean_size": 1.4}, "RPBE against r²SCAN": {"on_each_member's_sign": {"agree": 2, "disagree": 0}, "on_each_pair's_order": {"agree": 1, "disagree": 0}, "mean_difference": -0.115, "mean_absolute_difference_as_percent_of_the_mean_size": 11.2, "mean_absolute_difference_in_changes_between_members_as_percent_of_their_mean_size": 8.3}}}, {"quantity": "shift from free Hf(OEt)4's C bonded to 3 H and C, in eV", "methods_and_checks": ["Plane-wave PAW DFT in VASP 6.6.1, as the difference of total energies with and without a core hole, corrected on a surface for the hole's periodic images. Each functional takes the same structure, which r²SCAN+rVV10 in our DFT code relaxed, mostly from a learned potential's proposal. Each element's binding energies are tied to one measured line, so the functionals' agreement on their size shows little, and it's their changes between members that test them. The runs have a frozen core, and on our test molecules r²SCAN's 2p shifts of Al, Si, P and S were on average 6 to 7% larger than all-electron PySCF's, by up to 0.6 eV, and some metals' were off by as large a share or more. A small shift whose initial- and final-state parts nearly cancel can be off by a larger one. A member with unlike atoms of an element gives the sort that its note names. Unless the quantity names an element, that atom can be of another element from one member to the next, as the one that binds comes first. Outside metals each face has its own zero, its vacuum level, so a change of binding energy between faces includes that of their potentials, and spectra wouldn't show it as it stands. Members can differ in their site and coverage, and their own records have the known errors."], "members": [{"member": "bare Ru(0001)", "note": "1s of C in Hf(OEt)4, bonded to 3 H and C; counted from free Hf(OEt)4's C bonded to 3 H and C; its sort is unchecked against measurements", "r²SCAN": -0.95, "RPBE": -1.06, "PBEsol": -0.93}, {"member": "bare Mo(110)", "note": "1s of C in Hf(OEt)4, bonded to 3 H and C; the mean of 1 at -0.92 and 3 at -0.36 in r²SCAN; counted from free Hf(OEt)4's C bonded to 3 H and C (the one at 290.43 eV in r²SCAN, 1.52 Å from its heavy neighbour) and free Hf(OEt)4's C bonded to 3 H and C; its own record has a doubt; its sort is unchecked against measurements", "r²SCAN": -0.5, "RPBE": -0.58, "PBEsol": -0.46}, {"member": "β-Si₃N₄(0001) with 6.0 NH₂ and 6.0 NH per nm²", "note": "1s of C in Hf(OEt)4, bonded to 3 H and C; counted from free Hf(OEt)4's C bonded to 3 H and C; its sort is unchecked against measurements", "r²SCAN": -1.18, "HSE06": -1.2, "PBEsol": -1.2}, {"member": "hydroxylated α-Al₂O₃(0001), with 15.3 bridging OH per nm²", "note": "1s of C in Hf(OEt)4, bonded to 3 H and C; counted from free Hf(OEt)4's C bonded to 3 H and C; its sort is unchecked against measurements", "r²SCAN": -0.84, "HSE06": -0.85, "PBEsol": -0.86}, {"member": "amorphous SiO₂ with 4.1 OH per nm²", "note": "1s of C in Hf(OEt)4, bonded to 3 H and C; counted from free Hf(OEt)4's C bonded to 3 H and C; its sort is unchecked against measurements", "r²SCAN": -0.36, "HSE06": -0.37, "PBEsol": -0.4}, {"member": "α-cristobalite SiO₂(101) with 4.9 single silanols per nm²", "note": "1s of C in Hf(OEt)4, bonded to 3 H and C; counted from free Hf(OEt)4's C bonded to 3 H and C; its sort is unchecked against measurements", "r²SCAN": -0.41, "HSE06": -0.43, "PBEsol": -0.44}, {"member": "amorphous SiO₂ with 4.1 Si–CH₃ per nm²", "note": "1s of C in Hf(OEt)4, bonded to 3 H and C; counted from free Hf(OEt)4's C bonded to 3 H and C; its sort is unchecked against measurements", "r²SCAN": -0.96, "HSE06": -0.97, "PBEsol": -0.99}], "agreement": {"margin": 0.1, "all methods": {"on_each_member's_sign": {"agree": 7, "disagree": 0}, "on_each_pair's_order": {"agree": 16, "disagree": 0, "too_close_to_tell": 5}}, "PBEsol against r²SCAN": {"on_each_member's_sign": {"agree": 7, "disagree": 0}, "on_each_pair's_order": {"agree": 16, "disagree": 0, "too_close_to_tell": 5}, "mean_difference": -0.0114, "mean_absolute_difference_as_percent_of_the_mean_size": 3.8, "mean_absolute_difference_in_changes_between_members_as_percent_of_their_mean_size": 8.7}, "HSE06 against r²SCAN": {"on_each_member's_sign": {"agree": 5, "disagree": 0}, "on_each_pair's_order": {"agree": 9, "disagree": 0, "too_close_to_tell": 1}, "mean_difference": -0.014, "mean_absolute_difference_as_percent_of_the_mean_size": 1.9, "mean_absolute_difference_in_changes_between_members_as_percent_of_their_mean_size": 1.4}, "RPBE against r²SCAN": {"on_each_member's_sign": {"agree": 2, "disagree": 0}, "on_each_pair's_order": {"agree": 1, "disagree": 0}, "mean_difference": -0.095, "mean_absolute_difference_as_percent_of_the_mean_size": 13.1, "mean_absolute_difference_in_changes_between_members_as_percent_of_their_mean_size": 6.7}}}, {"quantity": "shift from the substrate's own line, of a surface atom that the species has changed, in eV", "methods_and_checks": ["Plane-wave PAW DFT in VASP 6.6.1, as the difference of total energies with and without a core hole, corrected on a surface for the hole's periodic images. Each functional takes the same structure, which r²SCAN+rVV10 in our DFT code relaxed, mostly from a learned potential's proposal. Each element's binding energies are tied to one measured line, so the functionals' agreement on their size shows little, and it's their changes between members that test them. The runs have a frozen core, and on our test molecules r²SCAN's 2p shifts of Al, Si, P and S were on average 6 to 7% larger than all-electron PySCF's, by up to 0.6 eV, and some metals' were off by as large a share or more. A small shift whose initial- and final-state parts nearly cancel can be off by a larger one. A member with unlike atoms of an element gives the sort that its note names. Unless the quantity names an element, that atom can be of another element from one member to the next, as the one that binds comes first. Outside metals each face has its own zero, its vacuum level, so a change of binding energy between faces includes that of their potentials, and spectra wouldn't show it as it stands. Members can differ in their site and coverage, and their own records have the known errors."], "members": [{"member": "bare Ru(0001)", "note": "3d5/2 of surface Ru bonded to 9 Ru, and to O of the species; its sort is unchecked against measurements", "r²SCAN": -0.14, "RPBE": -0.14, "PBEsol": -0.1}, {"member": "bare Mo(110)", "note": "3d5/2 of surface Mo bonded to 10 Mo, and to O of the species; its sort is unchecked against measurements", "r²SCAN": 0.07, "RPBE": 0.03, "PBEsol": 0.04}, {"member": "β-Si₃N₄(0001) with 6.0 NH₂ and 6.0 NH per nm²", "note": "1s of surface N bonded to 2 H and Si, and to Hf of the species; its sort is unchecked against measurements", "r²SCAN": 1.99, "HSE06": 2.04, "PBEsol": 1.83}, {"member": "hydroxylated α-Al₂O₃(0001), with 15.3 bridging OH per nm²", "note": "1s of surface O bonded to H and 2 Al, and to Hf of the species; its sort is unchecked against measurements", "r²SCAN": 1.84, "HSE06": 1.87, "PBEsol": 1.69}, {"member": "amorphous SiO₂ with 4.1 OH per nm²", "note": "1s of surface O bonded to H and Si, and to Hf of the species; its sort is unchecked against measurements", "r²SCAN": 1.19, "HSE06": 1.23, "PBEsol": 1.12}, {"member": "α-cristobalite SiO₂(101) with 4.9 single silanols per nm²", "note": "1s of surface O bonded to H and Si, and to Hf of the species; the mean of 1 at 0.09 and 1 at 1.29 in r²SCAN; its sort is unchecked against measurements", "r²SCAN": 0.69, "HSE06": 0.71, "PBEsol": 0.63}, {"member": "amorphous SiO₂ with 4.1 Si–CH₃ per nm²", "note": "1s of surface O bonded to 2 Si, and to Hf of the species; its sort is unchecked against measurements", "r²SCAN": 0.01, "HSE06": 0.04, "PBEsol": 0.01}], "agreement": {"margin": 0.1, "all methods": {"on_each_member's_sign": {"agree": 4, "disagree": 0, "too_close_to_tell": 3}, "on_each_pair's_order": {"agree": 20, "disagree": 0, "too_close_to_tell": 1}}, "PBEsol against r²SCAN": {"on_each_member's_sign": {"agree": 4, "disagree": 0, "too_close_to_tell": 3}, "on_each_pair's_order": {"agree": 20, "disagree": 0, "too_close_to_tell": 1}, "mean_difference": -0.0614, "mean_absolute_difference_as_percent_of_the_mean_size": 8.6, "mean_absolute_difference_in_changes_between_members_as_percent_of_their_mean_size": 8.4}, "HSE06 against r²SCAN": {"on_each_member's_sign": {"agree": 4, "disagree": 0, "too_close_to_tell": 1}, "on_each_pair's_order": {"agree": 10, "disagree": 0}, "mean_difference": 0.034, "mean_absolute_difference_as_percent_of_the_mean_size": 3.0, "mean_absolute_difference_in_changes_between_members_as_percent_of_their_mean_size": 1.4}, "RPBE against r²SCAN": {"on_each_member's_sign": {"agree": 1, "disagree": 0, "too_close_to_tell": 1}, "on_each_pair's_order": {"agree": 1, "disagree": 0}, "mean_difference": -0.02, "mean_absolute_difference_as_percent_of_the_mean_size": 19.0, "mean_absolute_difference_in_changes_between_members_as_percent_of_their_mean_size": 19.0}}}, {"quantity": "Hf 4f7/2 binding energy from the clean face's vacuum level, in eV", "methods_and_checks": ["Plane-wave PAW DFT in VASP 6.6.1, as the difference of total energies with and without a core hole, corrected on a surface for the hole's periodic images. Each functional takes the same structure, which r²SCAN+rVV10 in our DFT code relaxed, mostly from a learned potential's proposal. Each element's binding energies are tied to one measured line, so the functionals' agreement on their size shows little, and it's their changes between members that test them. The runs have a frozen core, and on our test molecules r²SCAN's 2p shifts of Al, Si, P and S were on average 6 to 7% larger than all-electron PySCF's, by up to 0.6 eV, and some metals' were off by as large a share or more. A small shift whose initial- and final-state parts nearly cancel can be off by a larger one. A member with unlike atoms of an element gives the sort that its note names. Unless the quantity names an element, that atom can be of another element from one member to the next, as the one that binds comes first. Outside metals each face has its own zero, its vacuum level, so a change of binding energy between faces includes that of their potentials, and spectra wouldn't show it as it stands. Members can differ in their site and coverage, and their own records have the known errors."], "members": [{"member": "β-Si₃N₄(0001) with 6.0 NH₂ and 6.0 NH per nm²", "note": "4f7/2 of Hf in Hf(OEt)4, bonded to 4 O, and to N of the surface; its sort is unchecked against measurements", "r²SCAN": 20.1, "HSE06": 20.09, "PBEsol": 19.76}, {"member": "hydroxylated α-Al₂O₃(0001), with 15.3 bridging OH per nm²", "note": "4f7/2 of Hf in Hf(OEt)4, bonded to 4 O, and to O of the surface; its sort is unchecked against measurements", "r²SCAN": 20.87, "HSE06": 20.87, "PBEsol": 20.53}, {"member": "amorphous SiO₂ with 4.1 OH per nm²", "note": "4f7/2 of Hf in Hf(OEt)4, bonded to 4 O, and to O of the surface; its sort is unchecked against measurements", "r²SCAN": 21.71, "HSE06": 21.74, "PBEsol": 21.37}, {"member": "α-cristobalite SiO₂(101) with 4.9 single silanols per nm²", "note": "4f7/2 of Hf in Hf(OEt)4, bonded to 4 O, and to 2 O of the surface; its sort is unchecked against measurements", "r²SCAN": 21.72, "HSE06": 21.75, "PBEsol": 21.36}, {"member": "amorphous SiO₂ with 4.1 Si–CH₃ per nm²", "note": "4f7/2 of Hf in Hf(OEt)4, bonded to 4 O, and to O of the surface; its sort is unchecked against measurements", "r²SCAN": 20.62, "HSE06": 20.64, "PBEsol": 20.28}], "agreement": {"margin": 0.1, "all methods": {"on_each_member's_sign": {"agree": 5, "disagree": 0}, "on_each_pair's_order": {"agree": 9, "disagree": 0, "too_close_to_tell": 1}}, "HSE06 against r²SCAN": {"on_each_member's_sign": {"agree": 5, "disagree": 0}, "on_each_pair's_order": {"agree": 9, "disagree": 0, "too_close_to_tell": 1}, "mean_difference": 0.014, "mean_absolute_difference_as_percent_of_the_mean_size": 0.1, "mean_absolute_difference_in_changes_between_members_as_percent_of_their_mean_size": 2.5}, "PBEsol against r²SCAN": {"on_each_member's_sign": {"agree": 5, "disagree": 0}, "on_each_pair's_order": {"agree": 9, "disagree": 0, "too_close_to_tell": 1}, "mean_difference": -0.344, "mean_absolute_difference_as_percent_of_the_mean_size": 1.6, "mean_absolute_difference_in_changes_between_members_as_percent_of_their_mean_size": 0.9}}}, {"quantity": "O 1s binding energy from the clean face's vacuum level, in eV", "methods_and_checks": ["Plane-wave PAW DFT in VASP 6.6.1, as the difference of total energies with and without a core hole, corrected on a surface for the hole's periodic images. Each functional takes the same structure, which r²SCAN+rVV10 in our DFT code relaxed, mostly from a learned potential's proposal. Each element's binding energies are tied to one measured line, so the functionals' agreement on their size shows little, and it's their changes between members that test them. The runs have a frozen core, and on our test molecules r²SCAN's 2p shifts of Al, Si, P and S were on average 6 to 7% larger than all-electron PySCF's, by up to 0.6 eV, and some metals' were off by as large a share or more. A small shift whose initial- and final-state parts nearly cancel can be off by a larger one. A member with unlike atoms of an element gives the sort that its note names. Unless the quantity names an element, that atom can be of another element from one member to the next, as the one that binds comes first. Outside metals each face has its own zero, its vacuum level, so a change of binding energy between faces includes that of their potentials, and spectra wouldn't show it as it stands. Members can differ in their site and coverage, and their own records have the known errors."], "members": [{"member": "β-Si₃N₄(0001) with 6.0 NH₂ and 6.0 NH per nm²", "note": "1s of O in Hf(OEt)4, bonded to C and Hf; its sort is unchecked against measurements", "r²SCAN": 535.18, "HSE06": 535.14, "PBEsol": 535.28}, {"member": "hydroxylated α-Al₂O₃(0001), with 15.3 bridging OH per nm²", "note": "1s of O in Hf(OEt)4, bonded to C and Hf; its sort is unchecked against measurements", "r²SCAN": 535.79, "HSE06": 535.75, "PBEsol": 535.93}, {"member": "amorphous SiO₂ with 4.1 OH per nm²", "note": "1s of O in Hf(OEt)4, bonded to C and Hf; its sort is unchecked against measurements", "r²SCAN": 536.74, "HSE06": 536.72, "PBEsol": 536.85}, {"member": "α-cristobalite SiO₂(101) with 4.9 single silanols per nm²", "note": "1s of O in Hf(OEt)4, bonded to C and Hf; its sort is unchecked against measurements", "r²SCAN": 536.44, "HSE06": 536.41, "PBEsol": 536.55}, {"member": "amorphous SiO₂ with 4.1 Si–CH₃ per nm²", "note": "1s of O in Hf(OEt)4, bonded to C and Hf; its sort is unchecked against measurements", "r²SCAN": 535.71, "HSE06": 535.69, "PBEsol": 535.83}], "agreement": {"margin": 0.1, "all methods": {"on_each_member's_sign": {"agree": 5, "disagree": 0}, "on_each_pair's_order": {"agree": 9, "disagree": 0, "too_close_to_tell": 1}}, "HSE06 against r²SCAN": {"on_each_member's_sign": {"agree": 5, "disagree": 0}, "on_each_pair's_order": {"agree": 9, "disagree": 0, "too_close_to_tell": 1}, "mean_difference": -0.03, "mean_absolute_difference_as_percent_of_the_mean_size": 0.0, "mean_absolute_difference_in_changes_between_members_as_percent_of_their_mean_size": 1.6}, "PBEsol against r²SCAN": {"on_each_member's_sign": {"agree": 5, "disagree": 0}, "on_each_pair's_order": {"agree": 9, "disagree": 0, "too_close_to_tell": 1}, "mean_difference": 0.116, "mean_absolute_difference_as_percent_of_the_mean_size": 0.0, "mean_absolute_difference_in_changes_between_members_as_percent_of_their_mean_size": 2.3}}}, {"quantity": "C 1s binding energy from the clean face's vacuum level, in eV", "methods_and_checks": ["Plane-wave PAW DFT in VASP 6.6.1, as the difference of total energies with and without a core hole, corrected on a surface for the hole's periodic images. Each functional takes the same structure, which r²SCAN+rVV10 in our DFT code relaxed, mostly from a learned potential's proposal. Each element's binding energies are tied to one measured line, so the functionals' agreement on their size shows little, and it's their changes between members that test them. The runs have a frozen core, and on our test molecules r²SCAN's 2p shifts of Al, Si, P and S were on average 6 to 7% larger than all-electron PySCF's, by up to 0.6 eV, and some metals' were off by as large a share or more. A small shift whose initial- and final-state parts nearly cancel can be off by a larger one. A member with unlike atoms of an element gives the sort that its note names. Unless the quantity names an element, that atom can be of another element from one member to the next, as the one that binds comes first. Outside metals each face has its own zero, its vacuum level, so a change of binding energy between faces includes that of their potentials, and spectra wouldn't show it as it stands. Members can differ in their site and coverage, and their own records have the known errors."], "members": [{"member": "β-Si₃N₄(0001) with 6.0 NH₂ and 6.0 NH per nm²", "note": "1s of C in Hf(OEt)4, bonded to 2 H, O and C; its sort is unchecked against measurements", "r²SCAN": 290.41, "HSE06": 290.42, "PBEsol": 290.37}, {"member": "hydroxylated α-Al₂O₃(0001), with 15.3 bridging OH per nm²", "note": "1s of C in Hf(OEt)4, bonded to 2 H, O and C; its sort is unchecked against measurements", "r²SCAN": 290.94, "HSE06": 290.96, "PBEsol": 290.92}, {"member": "amorphous SiO₂ with 4.1 OH per nm²", "note": "1s of C in Hf(OEt)4, bonded to 2 H, O and C; its sort is unchecked against measurements", "r²SCAN": 291.86, "HSE06": 291.89, "PBEsol": 291.85}, {"member": "α-cristobalite SiO₂(101) with 4.9 single silanols per nm²", "note": "1s of C in Hf(OEt)4, bonded to 2 H, O and C; its sort is unchecked against measurements", "r²SCAN": 291.56, "HSE06": 291.59, "PBEsol": 291.55}, {"member": "amorphous SiO₂ with 4.1 Si–CH₃ per nm²", "note": "1s of C in Hf(OEt)4, bonded to 2 H, O and C; its sort is unchecked against measurements", "r²SCAN": 290.92, "HSE06": 290.96, "PBEsol": 290.89}], "agreement": {"margin": 0.1, "all methods": {"on_each_member's_sign": {"agree": 5, "disagree": 0}, "on_each_pair's_order": {"agree": 9, "disagree": 0, "too_close_to_tell": 1}}, "HSE06 against r²SCAN": {"on_each_member's_sign": {"agree": 5, "disagree": 0}, "on_each_pair's_order": {"agree": 9, "disagree": 0, "too_close_to_tell": 1}, "mean_difference": 0.026, "mean_absolute_difference_as_percent_of_the_mean_size": 0.0, "mean_absolute_difference_in_changes_between_members_as_percent_of_their_mean_size": 2.0}, "PBEsol against r²SCAN": {"on_each_member's_sign": {"agree": 5, "disagree": 0}, "on_each_pair's_order": {"agree": 9, "disagree": 0, "too_close_to_tell": 1}, "mean_difference": -0.022, "mean_absolute_difference_as_percent_of_the_mean_size": 0.0, "mean_absolute_difference_in_changes_between_members_as_percent_of_their_mean_size": 2.3}}}]}